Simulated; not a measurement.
{"formula": "Zr3Cu2Si4", "space_group": "C2/m", "property": "electric field gradients and quadrupole couplings", "method": {"name": "r²SCAN", "program": "dft", "known_error": "In our tests on 74 crystals, 83 quadrupole couplings of various elements lay typically 10% from the measured ones, and within 25% four times in five, though small ones can be far off."}, "notes": ["The gradients are for atoms at rest. Vzz is the tensor's principal value of largest size. A coupling is the size of eQVzz/h, for the isotope's tabulated quadrupole moment Q (Stone, IAEA, INDC(NDS)-0833, 2021). A site's number counts its element's sites in the structure's order."], "caution": "Some of these results are doubtful; see the notes after them.", "structure": {"cell": {"a": 9.966, "b": 3.886, "c": 7.761, "beta": 109.39}, "sites": [["Zr", "2a", 0, 0, 0], ["Zr", "4i", 0.3774, 0, 0.3029], ["Cu", "4i", 0.3245, 0, 0.6642], ["Si", "4i", 0.0882, 0, 0.4134], ["Si", "4i", 0.2813, 0, 0.9337]], "relaxed_in": "r²SCAN", "starting_structure": "a calculated one from the Alexandria database"}, "values": {"sites": {"Zr1": {"Vzz_1e21_V_per_m2": 2.49, "asymmetry": 0.5, "isotope": "91Zr", "quadrupole_coupling_size_MHz": 10.6, "highest_NQR_line_MHz": 3.04}, "Zr2": {"Vzz_1e21_V_per_m2": -4.87, "asymmetry": 0.0, "isotope": "91Zr", "quadrupole_coupling_size_MHz": 20.7, "highest_NQR_line_MHz": 6.22}, "Cu": {"Vzz_1e21_V_per_m2": -2.55, "asymmetry": 0.77, "Vzz_axis": "along a", "isotope": "63Cu", "quadrupole_coupling_size_MHz": 13.6, "highest_NQR_line_MHz": 7.42}, "Si1": {"Vzz_1e21_V_per_m2": -3.02, "asymmetry": 0.99}, "Si2": {"Vzz_1e21_V_per_m2": -3.25, "asymmetry": 0.02}}}, "ground_state": {"method": "r²SCAN", "program": "dft", "energy_above_hull_meV_per_atom": 36, "magnetic_order": "none"}, "notes_on_the_results": {"notes": ["By Löwdin's projections, Cu's d orbitals hold 9.66 electrons, and dxy + dx²−y² − (dxz + dyz)/2 − dz² is 0.00, with z along the axis of Vzz. These counts move charge from anions to cations, so they compare only between sites with like neighbours, and to about 0.03 electron. A positive imbalance makes Vzz more positive, but uneven p orbitals, which aren't counted, often outweigh it.", "At Zr1, Zr2, Si1 and Si2, a coarser mesh of k-points may change the gradient by up to a quarter, or by 0.04 × 10²¹ V/m² where it is small.", "Where the asymmetry is near 1, Vzz's sign and axis say little."]}, "run_times": {"this_property": ["r²SCAN single point with electric field gradients, 2 runs (9 atoms): 20 s (3,240 k-points) and 23 s (1,512 k-points) on 16 vCPUs.", "r²SCAN single point (9 atoms, 750 k-points): 8 s on 16 vCPUs (AMD EPYC).", "Together these used 14 vCPU-minutes."]}}